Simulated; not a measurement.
{"fragment": "WO2", "formula": "WO2", "covered_by": "O*, 15 in the cell, or 12.1 a nm²", "face": "tetragonal WSi₂(112)", "about": "Part of a network of reactions for the thermal atomic layer deposition of WSi2 on itself. The slab was cut from the crystal at rev-vdW-DF2's lattice (a = 3.226, c = 7.858 Å), and is 8.4 Å thick, with its lowest 57% of atoms held and Si outermost. In rev-vdW-DF2 it had the lowest surface energy of 19 endings of 9 low-index faces that aren't polar, each in its smallest cell, at chemical potentials midway between those of the film's equilibria with its two neighbouring solids. In rev-vdW-DF2's tests of this slab with Cl, CO and an adatom, a finer k-mesh than the energies' moved an energy of adsorption by up to 0.005 eV (0.3%), a wider cell (where the site was the same) by 0.04 eV (2.4%), and more held layers by 0.09 eV (5.5%), where the percentages are of those energies' mean size. Its outer atoms shift off their symmetric places, in patterns that lie within 0.02 eV a cell of one another. The film is taken to be this form of the crystal, though it may grow in another, or be amorphous.", "method": "Plane-wave PAW DFT in our DFT code. rev-vdW-DF2 made the structures and vibrations, from starts that learned potentials proposed, and r²SCAN+rVV10, optB88-vdW and RPBE are single points on those structures. optB88-vdW is close kin to rev-vdW-DF2, so their agreement shows little. RPBE has no dispersion, so it binds large fragments too weakly, to the slab and to each other. A star marks what is adsorbed. Energies are electronic, with no zero-point energy unless they say so. PET-MAD ran with D3 dispersion. The slab is W24Si60, with its lowest 48 atoms held, in a cell of 1.24 nm² by 22.5 Å, with a dipole correction. Its k-mesh is 2×2 shifted for structures and 3×3 for energies, which are extrapolated from a Gaussian smearing of 0.2 eV. Each energy had a search for lower electronic states. rev-vdW-DF2's also tested for a magnet, and the other methods have spin only where it found one. In a bond or a structure the slab's atoms are marked (s) and the layer's (l), and z is from the slab's highest atom under the layer alone. Atoms count as bonded within 1.22 times the sum of their covalent radii plus 0.1 Å, and hollows of different stacking aren't told apart. Wavenumbers are with the slab held still, so by the reduced mass the stretch of a bond to one of its atoms is too low, by up to about half where that atom is much the lighter. The layer is held still too, so the stretch of a heavy atom's bond to one of its light atoms can be several times too low. The layer's copies are spectators, and whatever the equation names is added to them. Every structure has that same count, which stay whole on the slab but are arranged anew, and its energy is taken against the layer alone, as its own search arranged it, which needn't be the lowest way. What is added can squeeze the spectators into the rest of a small cell, which can cost more than on a wide face at this coverage. Only a metal atom that is added, bare or in a complex, may bond to spectators, and not if one of its ligands is their like. Any other bond to one counts as another species, and so as another step. Whether such a layer would form, or last at a process's temperature, isn't tested here.", "the_layer_alone_in_rev-vdW-DF2": {"copies_by_their_bonds": {"O to 2 Si": 9, "O to 2 Si and 1 W": 6}, "copies_under_a_slab_atom": 3, "it_rebuilds_the_face": "It moves atoms of the slab by up to about 1.4 Å."}, "known_errors": ["Against 9 binding energies of H, O and small molecules on Ru, Rh and Ir, derived from measurements, the mean absolute error was 0.33 eV (29% of the mean size) in rev-vdW-DF2, 0.49 (43%) in r²SCAN+rVV10, 0.33 (29%) in optB88-vdW and 0.29 (25%) in RPBE. In rev-vdW-DF2, all of them were too strong. RPBE's error is mostly that of NH₃ and two alkanes, which it binds too weakly or not at all. In rev-vdW-DF2, 7 differences between them of over 0.2 eV (0.61 on average) were 25% off, and 100% had the right sign. So rev-vdW-DF2 missed our pass mark (0.2 eV and 25%, with differences under 50% off and 85% right in sign). Trends between faces are barely tested. No measured case had a halogen, a precursor or a large ligand, or was on Mo or a compound.", "In all 26 whole reactions that were checked against tabulated enthalpies (of metal halides, carbonyls and RuO₄), all four methods put the way from the gaseous precursor to the film too far uphill, by a mean 1.6 to 1.9 eV a molecule (47% to 57% of the mean size). Their spread doesn't show this error, and how it's shared among the steps is unknown.", "That check is of clean faces. Among spectators only two values were checked, water's binding among O on Ru and CO's barrier to burning among O on Rh (with 0.44 of a layer, against the measured 0.5), and the mean absolute error was 0.18 eV (20% of the mean size) in rev-vdW-DF2, 0.33 (37%) in r²SCAN+rVV10, 0.18 (21%) in optB88-vdW and 0.27 (30%) in RPBE. These are too few for a pass.", "A lower arrangement may exist. A fragment that is no step's reactant has seldom had such a start.", "Of 161 random states and tops on covered faces, a search twice as long from another seed found one lower by over 0.1 eV for 29 (18%), by 1.12 eV at most, and only a higher one for 25. It found one for 1 of the 2 that had none.", "In 14 random cases with no spin in the narrower cells, VASP's r²SCAN+rVV10 gave the saddles' heights over their two ends within 0.008 eV of this program's on average (1.0% of their mean size), and 0.04 eV at worst."], "search": "The learned potential PET-MAD relaxed 124 starts, and then 96 changes to the lowest. One more had DFT's state on the clean face, held while the spectators settled. Some were set aside, as it bonded to a spectator (50 starts); one of the slab's atoms left its site (11 starts). Another learned potential relaxed the lowest again. DFT relaxed 4 of the proposed structures.", "reaction": "WO2(g) → WO2*", "its_energy_eV": {"covered": {"rev-vdW-DF2": -4.89, "r²SCAN+rVV10": -5.73, "optB88-vdW": -4.9, "RPBE": -3.65, "range": "2.08 eV, 43% of their mean size (0.84 eV without RPBE)", "signs": "agree"}, "clean": {"rev-vdW-DF2": -5.9, "r²SCAN+rVV10": -6.46, "optB88-vdW": -5.79, "RPBE": -4.9}}, "rise_from_the_clean_face_eV": {"rev-vdW-DF2": 1.01, "r²SCAN+rVV10": 0.73, "optB88-vdW": 0.9, "RPBE": 1.24, "range": "0.51 eV, 53% of their mean size (0.28 eV without RPBE)", "signs": "agree"}, "in_rev-vdW-DF2": {"bonded": "W to 5 Si and 1 W; O to 1 Si (×2)", "bonded_on_the_clean_face": "W to 5 Si and 2 W; O to 1 Si (×2)", "bonds_to_the_slab_Å": {"W1–Si(s)": [2.49, 2.53, 2.73, 2.79, 2.94], "W1–W(s)": [3.12], "O2–Si(s)": [1.74], "O3–Si(s)": [1.72]}, "own_bonds_Å": {"W1–O2": 1.83, "W1–O3": 1.85}, "bader_charge_e": -1.22, "bader_charges_e": {"W1": 1.25, "O2": -1.21, "O3": -1.26}, "work_function_eV": {"the_layer_alone": 5.66, "with_it": 5.76}, "to_the_nearest_spectators_Å": ["O2–O(l) 2.58", "O2–O(l) 2.66", "O3–O(l) 2.72"], "structure_Å": "W1 0.00 0.00 0.42; O2 0.76 -1.42 1.28; O3 -1.37 0.96 1.21; Si(s) -0.29 0.57 -2.30; W(s) 2.11 -0.29 -1.86; Si(s) -1.61 -1.18 -1.14; Si(s) 1.84 1.56 -0.21; Si(s) -2.58 1.37 0.07; Si(s) 1.73 -2.06 -0.01; O(l) 3.16 -2.22 0.79; O(l) 0.88 -3.47 -0.42; O(l) -4.00 1.55 0.92"}, "doubts": ["Some of these results are doubtful; see the notes after them."], "notes_on_the_results": {"doubts": ["WO2*, with the layer, moves an atom of the slab by about 2.01 Å, so it doesn't simply lie on the face as that was cut.", "In rev-vdW-DF2 1 of 4 starts of WO2* didn't stay as they were. The lowest of those bonded to a spectator, or changed or pushed off one, 1.26 eV above the given state.", "WO2* on the clean face moves distant atoms of the slab by up to 0.41 Å, so its energy may include a change of the face itself."]}, "run_times": ["a search for a fragment's layers with the learned potential PET-MAD (113 atoms): 4,256 s on 16 vCPUs (AMD EPYC).", "anneals by molecular dynamics, and relaxations with a learned potential, and not DFT (99 atoms): 131 s on one shared H100.", "relaxations with a learned potential, and not DFT, 2 runs (99 to 102 atoms): 2 s each on one shared H100.", "rev-vdW-DF2 relaxation of a slab in our DFT code, 7 runs (99 to 102 atoms): 66 to 273 s each on 16 vCPUs (AMD EPYC, Intel Xeon).", "rev-vdW-DF2 single point on a slab in our DFT code, with a search for lower electronic states, 4 runs (99 to 102 atoms): 33 to 419 s each on 16 vCPUs (AMD EPYC, Intel Xeon).", "a search for a fragment's poses with the learned potential PET-MAD (87 atoms): 573 s on 16 vCPUs (AMD EPYC).", "a search for a fragment's poses among spectators with the learned potential PET-MAD (102 atoms): 1,780 s on 16 vCPUs (Intel Xeon).", "a search for spectators' places around a held fragment with the learned potential PET-MAD (102 atoms): 448 s on 16 vCPUs (Intel Xeon).", "r²SCAN+rVV10 single point on a slab in our DFT code, with a search for lower electronic states, 2 runs (99 to 102 atoms): 126 to 212 s each on 16 vCPUs (AMD EPYC, Intel Xeon).", "optB88-vdW single point on a slab in our DFT code, with a search for lower electronic states, 2 runs (99 to 102 atoms): 32 to 34 s each on 16 vCPUs (AMD EPYC).", "RPBE single point on a slab in our DFT code, with a search for lower electronic states, 2 runs (99 to 102 atoms): 28 to 33 s each on 16 vCPUs (AMD EPYC).", "rev-vdW-DF2 force constants of an adsorbate by finite differences in our DFT code (102 atoms): 464 s on 16 vCPUs (Intel Xeon)."]}